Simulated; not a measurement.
{"material": "amorphous SiO₂/largely crystalline HfO₂ with an oxide layer of 75% Na and 25% Dy", "family": "dipole layers between amorphous silica and largely crystalline hafnia", "design": {"dopant": "Na", "codopant": "Dy", "share": 25}, "added_cations_1e14_per_cm2": {"Dy": 1.81, "Na": 5.44}, "method": "Learned potentials made this structure. NEP89 quenched the two films, and PET-MAD relaxed them, and then, with every mass set to 25 u, melted the middle of the stack at 5000 K, held it at 3200 K for 4.5 ps, cooled it to 1400 K in 9 ps and then to 100 K, and relaxed it. r²SCAN in our DFT code at 500 eV (PAW, Γ point, dipole correction) then relaxed it for up to 12 steps, towards 0.12 eV/Å. Atoms tagged 0 stayed where the potentials put them, and those tagged 2 moved as one body. The undoped stacks' and crystalline oxides' values were calculated beforehand in our DFT code, with the same PAW files. A threshold shift is the vacuum step of a blank, which is the same stack with a layer of HfO₂, less this stack's. The learned potential is poor for open 4f shells, so it melted Y in place of Dy, and only the DFT relaxation tells the two apart. There Dy is trivalent, with its 4f electrons held in the core, so their levels are left out of the gap.", "check_against_measurements": "This method missed its check: for six elements, differences between mean shifts were 0.32 V off, where 0.25 was allowed and predicting no change gives 0.44. That supports a large change's direction, and not its size. The other quantities are unchecked. Measured with Dy alone, in other stacks: about −0.25 V from a 1 nm cap, of which an unknown share reached the interface (Van Elshocht et al., Journal of Vacuum Science and Technology B 27, 209, 2009). No measured shift was compared for Na.", "limits": "There is no silicon channel, gate metal or fixed charge, and the layer was put at the interface by hand. The potentials have no explicit long-range electrostatics. PET-MAD's energies favour large dipoles more than r²SCAN's do, so it probably exaggerates differences between layers. The slab's free faces can set its gap. The melt's height is fixed by an assumed volume for each oxide, which the added thickness mostly repeats.", "note": "This is one small glass. Its step scatters from glass to glass by 0.6 to 1.2 V, depending on the layer, so only the mean of many is a prediction. A state's shares are as our DFT code divides it among the atoms, and another division would give other shares.", "caution": "Some of these results are doubtful; see the notes after them.", "zero_of_the_shifts": "The blank only adds HfO₂ to HfO₂, which should shift nothing, yet its vacuum step lies 0.26 ± 0.05 V from that of the stack with no layer, for an unknown cause. So the zero of these shifts is unsure by about that much, and those from the blank were mostly more negative than the measured ones.", "threshold_shift_of_all_cells_V": {"mean": -1.34, "standard_error": 0.082, "cells": 127, "mean_from_the_stack_with_no_layer": -1.087}, "r2SCAN": {"vacuum_step_hafnia_less_silica_eV": -0.504, "slab_gap_eV": 4.37, "highest_filled_state_shares": {"O": 0.95, "Si": 0.0, "Hf": 0.05, "Na": 0.0, "Dy": 0.0}, "lowest_empty_state_shares": {"O": 0.62, "Si": 0.16, "Hf": 0.05, "Na": 0.15, "Dy": 0.01}, "threshold_shift_V": -1.321, "largest_force_left_eV_per_angstrom": 0.117, "dopants": {"Dy": {"effective_coordination_number": 5.38, "oxygen_bond_angstrom": 2.237, "share_of_its_oxygens_on_Si": 0.55, "share_of_its_oxygens_on_Hf": 0.45}, "Na": {"effective_coordination_number": 3.88, "oxygen_bond_angstrom": 2.359, "share_of_its_oxygens_on_Si": 0.85, "share_of_its_oxygens_on_Hf": 0.2}}, "Si_O_Si_bridges": 42, "oxygens_on_one_Si": 12, "O_O_bonds": 0}, "structure_from_the_learned_potentials": {"cell_angstrom": [10.5, 10.5, 28.0], "elements": "O Si O O O O O O Si Si O O O Si O O O Si O O Si O O O Si Si O Si Si Si Si O O O O O O Si Si O Si O Si O O O O O Si Si O O O Si O O O Si O O Si O Si O O Si Si O O O O O Hf O O O Hf O O O O O O O O O Hf O Hf O O O O O O O Hf O O O O O Hf O Hf O O O Hf O Hf Hf Hf O O O Hf O Hf Hf O O O Hf Hf O Hf O Hf O O Hf O O O Hf O Hf Hf Hf O Hf O O Na O Na O O Na Dy Na Na O O Dy Na O", "tags": "11000011000111110101000110110001100010001001010111000100100101010110100021211122221122221212212211122111121222221212111121122122212211111212211111111111111111", "positions_angstrom": [[0.252, 4.059, 12.155], [0.699, 1.264, 9.27], [7.84, 9.416, 5.618], [8.157, 5.403, 7.407], [1.144, 0.239, 5.865], [3.814, 4.537, 5.605], [7.073, 7.615, 13.788], [6.712, 1.082, 9.873], [5.002, 1.686, 6.14], [2.759, 5.348, 6.568], [5.724, 2.92, 5.394], [5.097, 0.657, 13.857], [4.355, 0.061, 9.551], [1.718, 8.736, 14.143], [7.851, 7.142, 11.343], [1.834, 7.153, 14.157], [7.448, 3.324, 8.916], [9.866, 3.58, 10.924], [1.737, 1.59, 7.987], [1.5, 9.283, 12.61], [8.158, 5.497, 5.78], [0.932, 2.723, 5.667], [3.029, 6.828, 5.986], [9.361, 4.781, 9.862], [9.358, 7.86, 11.506], [9.995, 9.21, 8.67], [9.623, 8.657, 10.122], [3.568, 0.792, 14.207], [6.322, 9.556, 6.184], [4.019, 7.942, 6.602], [8.679, 4.283, 8.458], [5.323, 5.691, 9.934], [0.021, 6.822, 11.787], [1.177, 5.092, 6.467], [6.14, 9.698, 7.802], [0.122, 8.522, 5.622], [2.76, 1.043, 12.726], [4.744, 5.787, 8.464], [5.435, 4.437, 5.849], [9.903, 0.354, 8.72], [7.286, 6.345, 12.716], [5.652, 0.36, 5.524], [0.051, 3.935, 6.245], [5.833, 5.684, 12.421], [9.838, 3.474, 7.639], [5.928, 3.329, 11.12], [8.956, 8.503, 7.658], [1.222, 0.495, 10.637], [1.319, 0.362, 12.274], [7.142, 2.589, 10.304], [4.578, 7.365, 8.039], [5.369, 8.294, 5.77], [9.338, 4.465, 5.291], [8.538, 8.317, 14.233], [8.583, 6.984, 5.38], [2.973, 9.179, 6.511], [0.259, 2.668, 9.919], [1.333, 9.26, 6.468], [5.412, 1.902, 7.686], [3.551, 4.524, 11.574], [9.041, 8.372, 6.036], [9.396, 7.13, 14.822], [1.845, 1.586, 6.367], [9.122, 8.873, 12.784], [5.596, 4.886, 7.411], [5.072, 4.759, 11.315], [5.562, 0.572, 8.726], [3.397, 1.702, 5.958], [0.221, 1.001, 13.301], [3.217, 5.222, 8.151], [0.969, 8.95, 8.025], [6.674, 5.241, 5.15], [6.486, 7.669, 22.423], [6.504, 9.645, 18.43], [10.443, 5.931, 22.797], [9.355, 5.901, 19.232], [8.194, 9.208, 17.442], [9.057, 0.594, 17.261], [2.385, 9.427, 22.844], [5.19, 9.418, 22.793], [2.703, 4.172, 21.02], [10.484, 4.182, 20.833], [4.086, 9.339, 19.163], [3.888, 0.721, 17.226], [2.385, 5.921, 22.838], [7.959, 0.672, 21.032], [6.485, 0.67, 22.42], [7.631, 9.423, 22.85], [0.301, 4.176, 18.706], [10.49, 0.674, 20.837], [6.906, 7.583, 17.098], [10.435, 2.434, 22.787], [2.709, 0.672, 21.029], [1.614, 4.273, 17.033], [5.24, 7.664, 20.835], [7.962, 7.677, 21.039], [2.75, 2.495, 17.155], [3.011, 2.032, 15.106], [8.359, 9.588, 15.261], [5.232, 4.168, 20.827], [2.379, 2.426, 22.839], [6.938, 4.293, 17.067], [5.169, 0.675, 18.748], [9.274, 9.411, 19.2], [10.088, 0.649, 15.252], [10.492, 7.688, 20.844], [9.445, 4.353, 17.187], [7.956, 4.178, 21.027], [3.823, 5.921, 21.31], [7.626, 2.423, 22.838], [9.074, 5.927, 21.323], [1.235, 4.175, 22.417], [2.819, 5.886, 17.581], [5.238, 0.665, 20.832], [1.241, 9.563, 18.666], [5.188, 5.914, 22.789], [5.43, 7.676, 18.626], [1.419, 5.861, 19.094], [0.319, 7.666, 18.754], [8.078, 5.948, 17.628], [5.184, 2.422, 22.786], [8.765, 2.218, 15.33], [9.392, 7.602, 17.374], [1.241, 7.677, 22.427], [1.236, 0.676, 22.421], [1.589, 7.428, 17.178], [3.825, 9.422, 21.315], [7.631, 5.92, 22.848], [9.069, 2.427, 21.313], [4.107, 5.913, 19.159], [10.441, 9.435, 22.808], [3.82, 2.422, 21.309], [4.099, 2.48, 19.16], [4.154, 7.521, 17.095], [8.335, 5.253, 13.185], [8.245, 2.693, 17.214], [6.533, 2.154, 18.294], [6.481, 4.171, 22.415], [0.129, 0.752, 18.665], [9.078, 9.427, 21.327], [2.71, 7.674, 21.032], [5.484, 4.093, 18.608], [0.972, 1.159, 16.677], [9.32, 2.499, 19.067], [7.779, 3.094, 13.548], [4.105, 4.157, 17.16], [2.375, 3.279, 12.994], [1.407, 2.387, 18.819], [3.093, 9.675, 14.698], [4.739, 0.884, 11.566], [2.724, 9.302, 17.095], [6.58, 8.115, 9.525], [5.483, 9.02, 14.651], [8.472, 2.709, 11.268], [6.59, 5.903, 18.989], [0.043, 5.805, 13.68], [1.739, 5.636, 10.687], [0.66, 9.393, 15.186]]}, "structure_after_r2SCAN": {"cell_angstrom": [10.5, 10.5, 28.0], "elements": "O Si O O O O O O Si Si O O O Si O O O Si O O Si O O O Si Si O Si Si Si Si O O O O O O Si Si O Si O Si O O O O O Si Si O O O Si O O O Si O O Si O Si O O Si Si O O O O O Hf O O O Hf O O O O O O O O O Hf O Hf O O O O O O O Hf O O O O O Hf O Hf O O O Hf O Hf Hf Hf O O O Hf O Hf Hf O O O Hf Hf O Hf O Hf O O Hf O O O Hf O Hf Hf Hf O Hf O O Na O Na O O Na Dy Na Na O O Dy Na O", "tags": "11000011000111110101000110110001100010001001010111000100100101010110100021211122221122221212212211122111121222221212111121122122212211111212211111111111111111", "positions_angstrom": [[0.223, 4.02, 12.166], [0.707, 1.243, 9.23], [7.84, 9.416, 5.618], [8.157, 5.403, 7.407], [1.144, 0.239, 5.865], [3.814, 4.537, 5.605], [6.952, 7.62, 13.587], [6.73, 1.076, 9.85], [5.002, 1.686, 6.14], [2.759, 5.348, 6.568], [5.724, 2.92, 5.394], [5.16, 0.458, 13.795], [4.47, -0.086, 9.581], [1.635, 8.634, 13.917], [7.754, 7.072, 11.199], [1.726, 7.044, 13.986], [7.448, 3.324, 8.916], [9.853, 3.534, 10.932], [1.737, 1.59, 7.987], [1.557, 9.125, 12.347], [8.158, 5.497, 5.78], [0.932, 2.723, 5.667], [3.029, 6.828, 5.986], [9.373, 4.734, 9.865], [9.278, 7.746, 11.406], [9.995, 9.21, 8.67], [9.697, 8.585, 10.096], [3.612, 0.685, 13.985], [6.322, 9.556, 6.184], [4.019, 7.942, 6.602], [8.679, 4.283, 8.458], [5.28, 5.669, 9.94], [-0.118, 6.694, 11.809], [1.177, 5.092, 6.467], [6.14, 9.698, 7.802], [0.122, 8.522, 5.622], [2.93, 0.852, 12.449], [4.744, 5.787, 8.464], [5.435, 4.437, 5.849], [9.903, 0.354, 8.72], [7.188, 6.308, 12.588], [5.652, 0.36, 5.524], [0.051, 3.935, 6.245], [5.726, 5.626, 12.394], [9.838, 3.474, 7.639], [5.911, 3.29, 11.107], [8.956, 8.503, 7.658], [1.386, 0.359, 10.404], [1.482, 0.208, 12.013], [7.146, 2.58, 10.29], [4.578, 7.365, 8.039], [5.369, 8.294, 5.77], [9.338, 4.465, 5.291], [8.415, 8.296, 14.074], [8.583, 6.984, 5.38], [2.973, 9.179, 6.511], [0.267, 2.591, 9.976], [1.333, 9.26, 6.468], [5.412, 1.902, 7.686], [3.487, 4.41, 11.495], [9.041, 8.372, 6.036], [9.096, 7.014, 14.77], [1.845, 1.586, 6.367], [9.058, 8.788, 12.647], [5.596, 4.886, 7.411], [5.001, 4.693, 11.279], [5.593, 0.555, 8.711], [3.397, 1.702, 5.958], [0.394, 0.972, 12.951], [3.217, 5.222, 8.151], [0.969, 8.95, 8.025], [6.674, 5.241, 5.15], [6.593, 7.826, 21.925], [6.58, 9.775, 18.074], [10.549, 6.088, 22.298], [9.456, 5.994, 18.687], [8.243, 9.408, 17.067], [9.135, 0.76, 16.82], [2.491, 9.584, 22.346], [5.296, 9.576, 22.295], [2.81, 4.329, 20.522], [10.59, 4.34, 20.335], [4.172, 9.493, 18.678], [4.032, 0.874, 16.755], [2.492, 6.078, 22.34], [8.065, 0.83, 20.534], [6.591, 0.827, 21.922], [7.737, 9.58, 22.351], [0.388, 4.337, 18.186], [10.596, 0.831, 20.338], [6.978, 7.784, 16.611], [10.542, 2.591, 22.289], [2.815, 0.829, 20.53], [1.718, 4.413, 16.493], [5.346, 7.821, 20.337], [8.068, 7.834, 20.541], [2.872, 2.636, 16.705], [3.064, 2.054, 14.696], [8.31, 9.67, 14.952], [5.339, 4.326, 20.329], [2.485, 2.583, 22.34], [7.053, 4.437, 16.528], [5.301, 0.853, 18.273], [9.374, 9.642, 18.761], [10.135, 0.674, 14.839], [10.598, 7.845, 20.346], [9.585, 4.52, 16.574], [8.062, 4.335, 20.528], [3.93, 6.078, 20.812], [7.733, 2.58, 22.34], [9.18, 6.084, 20.825], [1.342, 4.332, 21.918], [2.919, 6.039, 17.056], [5.345, 0.822, 20.334], [1.33, 9.696, 18.315], [5.295, 6.072, 22.29], [5.539, 7.801, 18.148], [1.543, 5.982, 18.582], [0.437, 7.805, 18.304], [8.215, 6.136, 17.012], [5.29, 2.579, 22.287], [8.853, 2.302, 14.849], [9.466, 7.838, 17.021], [1.348, 7.834, 21.928], [1.342, 0.833, 21.923], [1.699, 7.61, 16.738], [3.931, 9.579, 20.817], [7.738, 6.077, 22.349], [9.175, 2.584, 20.815], [4.216, 6.058, 18.64], [10.547, 9.592, 22.309], [3.926, 2.58, 20.811], [4.204, 2.644, 18.656], [4.268, 7.677, 16.598], [8.22, 5.201, 13.062], [8.358, 2.848, 16.706], [6.645, 2.311, 17.781], [6.588, 4.328, 21.917], [0.217, 0.883, 18.197], [9.184, 9.584, 20.829], [2.816, 7.832, 20.533], [5.608, 4.263, 18.087], [1.085, 1.129, 16.228], [9.427, 2.693, 18.549], [7.391, 3.144, 13.404], [4.22, 4.295, 16.65], [2.239, 3.068, 12.758], [1.502, 2.542, 18.298], [2.976, 9.632, 14.483], [4.974, 0.784, 11.546], [2.846, 9.484, 16.82], [5.835, 8.356, 9.855], [5.352, 8.712, 14.688], [8.454, 2.676, 11.263], [6.716, 6.052, 18.417], [-0.11, 5.659, 13.716], [1.716, 5.706, 10.912], [0.455, 9.324, 14.774]]}, "notes_on_the_results": {"known_limit": "Where our DFT code holds a lanthanide's 4f shell in the core, it uses pslibrary's PAW files with an added f projector. That projector was set by agreement with VASP, so a repeat in VASP isn't wholly independent. "}, "run_times": ["melt and quench of 2 cells with the learned potential PET-MAD, 64 runs (158 atoms): 2,603 to 5,170 s each on 4 vCPUs (AMD EPYC, Intel Xeon).", "r²SCAN relaxation in our DFT code, 127 runs (158 atoms): 119 to 779 s each on 16 vCPUs (AMD EPYC, Intel Xeon).", "HSE06 single point in our DFT code, 4 runs (158 atoms): 431 to 1,361 s each on 16 vCPUs (AMD EPYC, Intel Xeon)."]}